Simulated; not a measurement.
{"formula": "Ba2NiUO6", "space_group": "Fm-3m", "property": "relaxed structure and formation energy", "method": {"name": "r²SCAN+U (U = 2.4 eV on Ni and 1 eV on uranium)", "program": "dft", "known_error": "On oxides and halides of Ce and uranium in our tests, it missed measured formation enthalpies by 0.04 eV per atom on average."}, "notes": ["A learned potential took the relaxation's first steps, and DFT finished it. No distortion of lower symmetry was looked for, except any that an order of spins or orbitals brings, so the crystal may be unstable against one.", "The values with spin–orbit coupling rest on a further run, with no atom moved and the spins started along c. All the others leave it out.", "The hull is built from a list of measured and predicted phases of these elements, in the same method. Most of those were relaxed by a learned potential and then loosely by DFT, which in a few left the potential's cell as it was.", "The energies of the metals with a U, and of O₂, F₂ and Cl₂, each have a shift that is fitted to measured formation enthalpies.", "The formation energy is relative to bcc Ba, Ni's fitted energy, uranium's fitted energy and O₂'s fitted energy.", "Our list of phases has no other structure of this formula, so none was compared.", "Uranium has no stable isotope, so this crystal is radioactive.", "The formation energy isn't corrected for spin–orbit coupling.", "In our tests on oxides of divalent Mn or Ni, the gap in r²SCAN with a U was mostly too narrow, by up to 1.8 eV.", "With spin–orbit coupling a gap in r²SCAN+U is usually too narrow, so it needn't be nearer the real one than the gap without.", "r²SCAN+U can choose the wrong magnetic order, or give one to a crystal that really has none."], "caution": "Some of these results are doubtful; see the notes after them.", "structure": {"cell": {"a": 8.353}, "sites": [["Ba", "8c", 0.25, 0.25, 0.25], ["Ni", "4a", 0, 0, 0], ["U", "4b", 0.5, 0.5, 0.5], ["O", "24e", 0.2508, 0, 0]], "relaxed_in": "r²SCAN+U (U = 2.4 eV on Ni and 1 eV on uranium)", "before_relaxation": {"source": "a calculated one from the Materials Project", "space_group": "Fm-3m", "cell": {"a": 8.438}, "sites": [["Ba", "8c", 0.25, 0.25, 0.25], ["Ni", "4a", 0, 0, 0], ["U", "4b", 0.5, 0.5, 0.5], ["O", "24e", 0.2519, 0, 0]]}}, "values": {"formation_energy_eV_per_atom": -2.944, "energy_above_hull_meV_per_atom": 0, "band_gap_eV": 1.92, "gap_is_direct": true, "least_direct_gap_eV": 1.92, "density_g_per_cm3": 7.61, "volume_Å3_per_atom": 14.57, "magnetic_order": "ferromagnetic", "kind_of_order_is_decided_in_this_method": false, "net_moment_μB_per_formula_unit": 2.0, "band_gap_with_spin_orbit_eV": 1.68, "dimensions_of_bonding": 3, "is_polar": false, "nearest_neighbours_Å": {"U–O": 2.08, "Ni–O": 2.1, "Ba–O": 2.95}, "neighbours": {"Ba": "12 O at 2.95 Å [BaO₁₂ cuboctahedron]", "Ni": "6 O at 2.10 Å [NiO₆ octahedron]", "U": "6 O at 2.08 Å [UO₆ octahedron]", "O": "1 U at 2.08 Å, 1 Ni at 2.10 Å and 4 Ba at 2.95 Å"}, "shortest_distances_of_other_pairs_Å": {"Ba–Ni": 3.62, "Ba–U": 3.62}, "lowest_mixture_of_other_formulas": [{"formula": "Ba2UO5", "space_group": "C2/c", "share_of_atoms": 0.8, "formation_energy_eV_per_atom": -3.363, "structure_is_from": "Alexandria"}, {"formula": "NiO", "space_group": "Fm-3m", "share_of_atoms": 0.2, "formation_energy_eV_per_atom": -1.234, "structure_is_from": "the Materials Project"}], "energy_above_that_mixture_meV_per_atom": -7}, "measured": ["The measured magnetic order of its Ni atoms is ferromagnetic, by magnetic susceptibility and specific heat, on a polycrystal, at low temperature (Hinatsu and Doi, Journal of Solid State Chemistry, 2006).", "The measured Curie temperature of its Ni atoms is 25 K, by magnetic susceptibility and specific heat, on a polycrystal (Hinatsu and Doi, Journal of Solid State Chemistry, 2006).", "The measured highest Raman-active phonon that isn't an LO mode is 743 cm⁻¹, by Raman scattering (Liegeois-Duyckaerts and Tarte, Spectrochimica Acta Part A, 1974).", "A real order can be non-collinear, or repeat over a longer distance than any of the few arrangements that are calculated."], "notes_on_the_results": {"notes": ["Another state ties with parallel spins, which are shown by convention.", "Through its 12 O, Ba shares faces with 6 Ba, 4 Ni and 4 U, and corners with 12 Ba. Through its 6 O, Ni shares faces with 8 Ba, and corners with 6 U. Through its 6 O, U shares faces with 8 Ba, and corners with 6 Ni.", "The relaxed crystal is itself among the listed phases, one from the Materials Project, and the Materials Project or the COD lists a sample in its space group.", "The magnetic order is undecided, since the lowest states are too close to rank with confidence.", "Occupations of the d and f shells' natural orbitals, out of 1 for each spin, with U = 2.4 eV on Ni and 1 eV on uranium: Ni, majority 1.00 × 3, 0.99 × 2 and minority 0.99 × 3, 0.14 × 2; U, majority 0.31 × 3, 0.15 × 3, 0.00 and minority 0.26 × 3, 0.15 × 3, 0.00.", "The band gap is direct, at L. Both edges of the gap belong to the majority spin."]}, "run_times": {"relaxation_and_ground_state": ["r²SCAN+U single point, 8 runs: from 5 s (10 atoms, 4×4×4 k-mesh, light settings) to 50 s (40 atoms, 16 k-points, spin-polarised, light settings) on 4 vCPUs (AMD EPYC), summing to 2.3 min.", "r²SCAN+U single point (20 atoms, 216 k-points, spin-polarised): 32 s on 16 vCPUs (AMD EPYC).", "r²SCAN+U relaxation (10 atoms, 4×4×4 k-mesh, spin-polarised, 5 steps): 27 s on 4 vCPUs (AMD EPYC).", "r²SCAN+U single point with band energies, 4 runs (10 atoms, spin-polarised): from 12 s (4×4×4 k-mesh, bands at 10 k-points) to 22 s (432 k-points, bands at 31 k-points) on 4 vCPUs (AMD EPYC), summing to 76 s.", "r²SCAN+U+SOC single point with band energies (10 atoms, 4×4×4 k-mesh, bands at 10 k-points): 59 s on 4 vCPUs (AMD EPYC).", "r²SCAN+U+SOC single point with band energies (10 atoms, 4×4×4 k-mesh, with a search for the band edges over many further k-points): 68 s on 16 vCPUs (AMD EPYC).", "Together these used 47 vCPU-minutes."]}}